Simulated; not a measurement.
{"formula": "ThIr2", "space_group": "Fd-3m", "property": "electric field gradients and quadrupole couplings", "method": {"name": "r²SCAN", "program": "dft", "known_error": "These runs use's own PAW data, which differ from the ground state's."}, "notes": ["The gradients are for atoms at rest. Vzz is the tensor's principal value of largest size. A coupling is the size of eQVzz/h, for the isotope's tabulated quadrupole moment Q (Stone, IAEA, INDC(NDS)-0833, 2021).", "Spin–orbit coupling is left out, which can move the gradients at and beside Th and Ir. In our tests it moved some heavy elements' by next to nothing, and Bi's in Bi₂Se₃ by over half."], "structure": {"origin_choice": 2, "cell": {"a": 7.676}, "sites": [["Th", "8a", 0.125, 0.125, 0.125], ["Ir", "16d", 0.5, 0.5, 0.5]], "relaxed_in": "r²SCAN", "starting_structure": "a measured one from the Crystallography Open Database"}, "values": {"sites": {"Th": {"Vzz_1e21_V_per_m2": 0.0}, "Ir": {"Vzz_1e21_V_per_m2": -21.8, "asymmetry": 0.0, "Vzz_axis": "along ⟨111⟩", "isotope": "191Ir", "quadrupole_coupling_size_MHz": 430, "highest_NQR_line_MHz": 215}}}, "ground_state": {"method": "r²SCAN", "program": "dft", "energy_above_hull_meV_per_atom": 7, "magnetic_order": "none"}, "notes_on_the_results": {"notes": ["Among the atoms of Ir, Vzz lies along 4 different directions.", "By Löwdin's projections in the DFT code, Ir's d orbitals hold 7.91 electrons, and dxy + dx²−y² − (dxz + dyz)/2 − dz² is +0.19, with z along the axis of Vzz. These counts move charge from anions to cations, so they compare only between sites with like neighbours, and to about 0.03 electron. A positive imbalance makes Vzz more positive, but uneven p orbitals, which aren't counted, often outweigh it.", "The gradient at Ir is less sure than the known error says."]}, "run_times": {"this_property": ["r²SCAN single point with electric field gradients (6 atoms, 15×15×15 k-mesh): 47 s on 4 vCPUs (Intel Xeon).", "r²SCAN single point with electric field gradients on a coarser k-mesh as a check (6 atoms, 12×12×12 k-mesh): 14 s on 4 vCPUs (Intel Xeon).", "r²SCAN single point (6 atoms, 9×9×9 k-mesh): 8 s on 4 vCPUs (AMD EPYC).", "Together these used 4.6 vCPU-minutes."]}}